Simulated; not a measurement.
{"formula": "K3La3US8", "space_group": "R-3m", "property": "refractive index and optical absorption", "method": {"name": "r²SCAN+rVV10 by independent particles, moved to HSE06's gap, without excitons, local fields, phonons or spin–orbit coupling", "program": "dft", "known_error": "We have no test on magnets, and in our tests on 54 other crystals with direct gaps over 1.2 eV, it missed the refractive index measured below the gap by 3% on average."}, "notes": ["Spin–orbit coupling, which is left out, splits a partly filled f shell, and may change the gap and this spectrum markedly.", "The onsets share the error of HSE06's gap. We have no test on such magnets, and in our tests on four magnetic dioxides of actinides HSE06 missed the measured gap by 0.3 eV on average.", "Coordinates of k are in the reciprocal axes of the conventional cell.", "The remaining notes are on the crystal's structure and ground state.", "A partly filled 5f shell has several states in r²SCAN, and a calculation can end in one that is up to 0.1 eV per atom above the lowest, with another gap and another ranking of the magnetic orders.", "The ground state's moments on uranium are the spins alone, without the orbital moments that spin–orbit coupling brings. The real moments on uranium, and their order, may be quite different, or they may vanish.", "r²SCAN puts the filled 5f levels of uranium too high and the empty ones too low, so the real gap may be much wider than r²SCAN's.", "r²SCAN+rVV10 can choose the wrong magnetic order, or give one to a crystal that really has none."], "caution": "Some of these results are doubtful; see the notes after them.", "values": {"refractive_index_at_long_wavelengths": 2.04, "electronic_permittivity": 4.16, "refractive_index_at_589_nm": 2.12, "refractive_index_at_589_nm_by_polarisation": {"across c": 2.19, "along c": 1.98}, "birefringence_at_long_wavelengths": 0.167, "birefringence_at_589_nm": 0.215, "abbe_number": null, "onset_of_direct_absorption_at_1_per_μm_eV": 2.53, "onset_above_band_gap_eV": 0.09, "onset_of_direct_absorption_at_10_per_μm_eV": 4.67, "direct_absorption_at_589_nm_per_μm": 0, "efficiency_of_an_ideal_solar_cell_0.5_μm_thick_by_direct_absorption_percent": 8.6}, "structure": {"cell": {"a": 8.455, "c": 21.884}, "sites": [["K", "9d", 0.5, 0, 0.5], ["La", "9e", 0.5, 0, 0], ["U", "3a", 0, 0, 0], ["S", "6c", 0, 0, 0.2627], ["S", "18h", 0.1578, 0.8422, 0.0667]], "relaxed_in": "r²SCAN+rVV10", "starting_structure": "a calculated one from the Alexandria database"}, "ground_state": {"method": "r²SCAN+rVV10", "program": "dft", "energy_above_hull_meV_per_atom": 40, "magnetic_order": "ferromagnetic", "kind_of_order_is_decided_in_this_method": false}, "notes_on_the_results": {"notes": ["Every transition is moved up by 1.78 eV, which makes the least direct gap 2.48 eV, as in HSE06. The band gap in HSE06 is 2.44 eV, and without phonons nothing is absorbed between the two.", "The transition across r²SCAN+rVV10's least direct gap, at the zone-boundary point k = (0, 0.5, 1), is forbidden or nearly so: its Kane energy 2|p|²/m is under 0.01 eV. The first transition at that point whose mean Kane energy is 1 eV or more lies 2.77 eV higher.", "Some polarisation reaches 1 per μm at 2.50 eV, and at 4.12 eV all of them do, a spread of 1.61 eV. By axis, it is first reached at 2.51 eV across c and 4.08 eV along c. In between, the strongest absorption falls back to 0.42 per μm, at 2.96 eV.", "Up to 9 eV, the mean ε₂, smoothed by 0.1 eV, has peaks of 0.38 at 2.7 eV, 1.0 at 4.7 eV and 5.2 at 6.3 eV.", "The mean index rises by 0.1186 from 656 to 486 nm, for an Abbe number of 9.4, which doesn't count, since the crystal absorbs at or near those wavelengths.", "Sunlight (AM1.5G) offers 7.0 mA/cm² above the band gap of 2.44 eV, of which a film 500 nm thick on a mirror, with no reflection at its front, absorbs 4.4. With only the radiative loss of a perfect absorber with that gap, a film's efficiency would be 8.6%. That is as uncertain as the absorption near the edge.", "The shift exceeds the gap that it corrects, so the strength of the absorption near the edge is uncertain. Where that absorption is strong, the index is uncertain too, even at long wavelengths. In a magnet one shift for all transitions is crude, and those within an ion's own shell, which colour many such crystals, are missing. Its magnetic order, with its orbitals, has less symmetry than the given structure, and so adds to any difference between polarisations. Domains, or warmth, would average that part out. With uranium, spin–orbit coupling could lower the edge by anything from almost nothing to about 1.2 eV, and no value from this spectrum is corrected for that. If p, d or f levels of uranium form a band edge, spin–orbit coupling mixes them, which can brighten a weak or forbidden transition, though not one that parity forbids, and can shrink the spread between polarisations. r²SCAN+rVV10 misplaces the f levels of La and uranium, so the transitions from or to them are unreliable.", "The order of its spins splits polarisations that the given structure makes alike, so the spread of the onsets is unsure, and the birefringence may owe something to that order.", "The remaining notes are on the crystal's structure and ground state.", "The magnetic order is undecided, since an order that lay near or below parallel spins in rougher runs has no final run on this structure.", "A distortion to a lower symmetry shifts atoms by up to 0.01 Å, which is averaged out in the structure that is given."]}, "run_times": {"this_property": ["HSE06 single point with band energies, with its SCF unconverged, 2 runs (15 atoms, 16 k-points, bands at 3 k-points, spin-polarised): 50 to 75 s each on 16 vCPUs (AMD EPYC).", "PBEsol+U single point, 2 runs (15 atoms, 6 k-points, spin-polarised): 14 s to 1.7 min each on 4 vCPUs (Intel Xeon).", "PBEsol+U search for the lowest filling of the orbitals (15 atoms, 6 k-points, spin-polarised, light settings): 40 s on 4 vCPUs (Intel Xeon).", "HSE06 single point with band energies (15 atoms, 16 k-points, bands at 3 k-points, spin-polarised): 4.3 min on 16 vCPUs (AMD EPYC).", "r²SCAN+rVV10 single point with independent-particle optics, 2 runs (15 atoms, 96 k-points, spin-polarised): 89 s (1 k-point for the optics, 72 empty bands) and 12 min (128 empty bands, k·p interpolation between the k-points) on 16 vCPUs (AMD EPYC).", "Together these used 5.4 vCPU-hours."]}}